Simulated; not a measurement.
{"formula": "LiBaZr2F11", "space_group": "I4/m", "property": "electric field gradients and quadrupole couplings", "method": {"name": "r²SCAN", "program": "dft", "known_error": "In our tests on 74 crystals, 83 quadrupole couplings of various elements lay typically 10% from the measured ones, and within 25% four times in five, though small ones can be far off."}, "notes": ["The gradients are for atoms at rest. Vzz is the tensor's principal value of largest size. A coupling is the size of eQVzz/h, for the isotope's tabulated quadrupole moment Q (Stone, IAEA, INDC(NDS)-0833, 2021). A site's number counts its element's sites in the structure's order.", "The remaining notes are on the crystal's structure and ground state.", "The gap of a halide in r²SCAN is typically 25 to 35% too narrow, by our tests."], "values": {"sites": {"Li": {"Vzz_1e21_V_per_m2": 0.086, "asymmetry": 0.0, "Vzz_axis": "along c", "isotope": "7Li", "quadrupole_coupling_size_MHz": 0.083, "highest_NQR_line_MHz": 0.042}, "Ba": {"Vzz_1e21_V_per_m2": -3.02, "asymmetry": 0.0, "isotope": "137Ba", "quadrupole_coupling_size_MHz": 17.2, "highest_NQR_line_MHz": 8.61}, "Zr": {"Vzz_1e21_V_per_m2": 7.4, "asymmetry": 0.22, "isotope": "91Zr", "quadrupole_coupling_size_MHz": 31.5, "highest_NQR_line_MHz": 9.37}, "F1": {"Vzz_1e21_V_per_m2": 10.2, "asymmetry": 0.21}, "F2": {"Vzz_1e21_V_per_m2": 4.75, "asymmetry": 0.11}, "F3": {"Vzz_1e21_V_per_m2": 5.25, "asymmetry": 0.63}, "F4": {"Vzz_1e21_V_per_m2": 5.3, "asymmetry": 0.47}}}, "structure": {"cell": {"a": 8.182, "c": 11.259}, "sites": [["Li", "4d", 0, 0.5, 0.25], ["Ba", "4e", 0, 0, 0.1943], ["Zr", "8h", 0.2145, 0.3618, 0], ["F", "4c", 0, 0.5, 0], ["F", "8h", 0.118, 0.8116, 0], ["F", "16i", 0.0726, 0.2062, 0.3951], ["F", "16i", 0.1104, 0.3246, 0.1642]], "relaxed_in": "r²SCAN", "starting_structure": "a measured one from the Crystallography Open Database"}, "ground_state": {"method": "r²SCAN", "program": "dft", "energy_above_hull_meV_per_atom": 0, "magnetic_order": "none"}, "run_times": {"this_property": ["r²SCAN single point with electric field gradients (30 atoms, 5×5×5 k-mesh): 9 s on 16 vCPUs (AMD EPYC)."]}}